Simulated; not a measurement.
{"subject": "3C-SiC with As on 0.926% of the C sites (4.5×10²⁰ cm⁻³)", "series": ["Dopants on 0.926% of the C sites of 3C-SiC (4.5×10²⁰ cm⁻³)", "As on C in 3C-SiC"], "host": {"name": "3C-SiC", "space_group": "F-43m", "conventional_vectors_ang": {"a": [4.357, 0.0, 0.0], "b": [0.0, 0.0, 4.357], "c": [0.0, -4.357, 0.0]}, "about": "Its lattice was relaxed beforehand in our DFT code, with r²SCAN.", "conduction_edge_at": "X", "valence_edge_at": "Γ"}, "cell": {"about": "One neutral dopant in a periodic cell with the undoped lattice, so the dopants form an ordered array, all of them substitutional, with no pairs, clusters or compensating defects. It doesn't show whether so much can be dissolved, or how much of it would be active in a real sample. In particular, one neutral dopant can't form a negative DX centre by taking another's electron.", "formula": "Si108C107As", "nearest_dopants_apart_ang": 13.1, "vectors_ang": [[13.07, 0.0, 0.0], [0.0, 13.07, 0.0], [0.0, 0.0, 13.07]]}, "structure": {"method": "r²SCAN in VASP 6.6.1 (our patched build), on a k-mesh of 3×3×3, through Γ, with our own optimiser. PBEsol first relaxed 6 starts with no symmetry in a cell of 64 atoms: the dopant on its site, with its neighbours moved out or in, with a bond broken in either of two ways, and shaken. r²SCAN then relaxed the lowest few there, each with the symmetry that it nearly had, and the best once more with no symmetry and a bond stretched. The lowest, and up to three others that might be lower at this concentration, were then relaxed in this cell. A form with less symmetry is taken only if it's lower by about 0.03 eV. In r²SCAN, a dopant whose valence differs from the replaced atom's began with a moment, and unless one is given lost it, or was lower without it. A hybrid's own relaxation, which wasn't run, might trap a carrier that this leaves free.", "site": "C site, beside 4 Si", "point_group": "-43m", "keeps_the_site's_symmetry": true, "dopant's_move_ang": 0.0, "bonds_ang": ["Si 2.197", "Si 2.197", "Si 2.197", "Si 2.197"], "the_replaced_atom's_bonds_ang": ["Si 1.887", "Si 1.887", "Si 1.887", "Si 1.887"], "atoms_near_the_dopant_ang": ["As 0.000 0.000 0.000", "Si -1.269 1.269 1.269", "Si -1.269 -1.269 -1.269", "Si 1.268 1.269 -1.268", "Si 1.269 -1.268 1.269", "C -0.001 2.227 2.227", "C 0.001 2.227 -2.227", "C 0.001 -2.227 2.227", "C -0.001 -2.227 -2.227", "C 2.227 -0.001 2.227", "C 2.227 0.001 -2.227", "C 2.227 2.227 -0.001", "C 2.227 -2.227 0.001", "C -2.227 0.001 2.227", "C -2.227 -0.001 -2.227", "C -2.227 2.227 0.001", "C -2.227 -2.227 -0.001", "Si -1.092 1.092 -3.286", "Si -1.092 -3.286 1.092", "Si 1.092 -3.286 -1.092", "Si 1.092 -1.092 -3.286", "Si -1.092 3.286 -1.092", "Si -1.092 -1.092 3.286", "Si 1.092 1.092 3.286", "Si 1.092 3.286 1.092", "Si 3.286 1.092 1.092", "Si 3.286 -1.092 -1.092", "Si -3.286 1.092 -1.092", "Si -3.286 -1.092 1.092"]}, "lattice_strain": {"method": "r²SCAN in VASP 6.6.1 (our patched build): the doped cell's stress, less the undoped cell's and corrected for the plane waves' cutoff and the forces left on its atoms, over the host's stiffness. This is the strain that would free the cell, to first order, averaged over the dopant's orientations. It includes the free carriers' own effect. The bands below are at the undoped lattice, and the gap's further change is the undoped host's under this strain, in r²SCAN.", "known_error": "Against measured lattices, for 17 dopants in Si, Ge, diamond, GaAs, GaSb and two oxides, the median error in the strain over the dopants' density was 0.25 Å³, or 9%, with every sign right, which passed our check. In those oxides, Nb's in SrTiO₃ was 1% too large, and Sn's in In₂O₃ 37% too small. It has no layered host.", "mean_linear_strain_percent": 0.217, "linear_strain_over_the_dopants'_density_ang3": 4.83, "gap's_further_change_eV": 0.004}, "bands": {"method": "Each method is a self-consistent run in VASP 6.6.1 (our patched build) on the structure above, with a Gaussian smearing of 0.08 eV and no spin–orbit coupling. Our own script unfolds its orbitals by projecting them on the host's Bloch states. A doped cell's band edge is where most of the weight of the host's edge state has gone, so the dopant's own states may lie in the gap beyond it. Where the dopant splits degenerate states, an edge or valley is the mean of those that fold onto one k-point of the cell. Changes are from the same cell with no dopant, and an edge's own shift is against the mean potential at the cores of the host's atoms beyond the dopant's neighbours. A share on an atom is that of the weight within all the atoms' spheres. Carriers count as free where over half of their orbital (or 35%, if that gives a whole number of them) lies on the host's few states nearest the edge, or nearly all on its nearest dozen, and the edge itself holds some. Two filled orbitals that share one such state evenly count as one. The plane waves reach 430 eV, with the PAW files As_GW, C_GW and Si_GW. The undoped host's Fermi surface for that many carriers comes from fine k-meshes of its primitive cell, in the same method, at 0 K, and gives the rigid bands' values. The unfolded band's shift and slope at 2 pairs of k-points then give the values with the dopant, and those with the same carriers in a uniform background in its place. Those points lie away from the array's Bragg planes, on HSE06's surface for the nearest of 0.5, 1, 2 or 3 carriers in the cell. An ordered array also slows an orbital just by mixing in the host's states that it folds nearby, as a random alloy wouldn't. So the slope is divided by that which the same mixture of up to 14 of the nearest would have in the rigid bands. The Fermi level and the edges keep the array's repulsion between those states, except among nearly level ones, whose mean is taken. The optical mass is ne²/ε₀ωp², with ωp unscreened, so a measured plasma edge lies lower by about √ε∞. It has no enhancement by phonons. None of these functionals has the carriers' dynamical screening, which narrows a real doped crystal's gap, and only the hybrid has part of their exchange. The array folds host states near the conduction edge onto each other, and the dopant's self-consistent potential mixes them. The scattering potential is the root-mean-square matrix element between those that first become nearly level, about 0.00 eV from the edge and 1.44 Å⁻¹ apart, times the cell's volume. Where a second band is nearly level at the same wavevector, the mean includes the element with it too, which may be zero by symmetry. In the Born approximation the rate of scattering between them goes as its square. It isn't a mobility, and says nothing of scattering between other states. It's left out where the dopant mixes them strongly with further levels.", "known_error": "The masses missed our check against measured plasma energies: for 10 pairs of host and dopant, HSE06's median error was 32%, and the meta-GGAs' 19 to 34%. In HSE06, Mo in In₂O₃ got no mass, and counts as a miss. P in Ge was within 1%, Sn in In₂O₃ about 10% too light, C in GaAs 45% too heavy, and Nb in SrTiO₃ 65% too light. Two labs' masses for Al in ZnO themselves differ by a factor of 1.8. The rise of the absorption edge, or of the Fermi level over the valence edge, missed our check: for 10 donors in oxides and GaN, HSE06's was always above the measured one, by a median of 0.24 eV, or 82%, and the meta-GGAs' by 0.23 to 0.29 eV. It had the right order in 39 of the 41 pairs of one lab's samples that differ by over 0.05 eV. The gap's narrowing by carriers missed our check: for Si in β-Ga₂O₃ and Zn in GaAs, HSE06 gave only about 12% of that inferred from measurements, and the meta-GGAs about 5%. In our tests on F in ZnO and Al in Si, a cutoff of 620 eV with finer grids moved the meta-GGAs' change of gap, Fermi level and mass by at most 1%. For Al in 54 atoms of Si, a finer k-mesh moved HSE06's by 3%, 1% and under 1%. The array's shape matters. For 147 dopants in two shapes of cell, scaled to one concentration, r²SCAN's change of gap differed by a median of 0.012 eV (28% of it), and for one in ten by over 0.04 eV, or more than its own size. Between two shapes of cell, for 120 donors and acceptors in r²SCAN, the dopant's effect on the Fermi level differed by a median of 0.006 eV (2% of its depth), and for one in ten by over 0.04 eV (9%). Its effect on the mass differed by under 4% of the mass for nine in ten.", "r²SCAN, a meta-GGA": {"k_mesh": "4×4×4, shifted off Γ", "spin": "It was run without spin.", "outcome": "Each dopant gives 1 free electron to the host's conduction band, or 4.5×10²⁰ cm⁻³.", "undoped_gap_eV": 1.72, "gap_change_eV": -0.047, "conduction_edge": {"shift_eV": -0.041, "weight_kept_percent": 99, "on_the_dopant_percent": 0.9, "split_between": [{"shift_eV": -0.135, "weight_percent": 33}, {"shift_eV": 0.006, "weight_percent": 67}]}, "valence_edge": {"shift_eV": 0.006, "weight_kept_percent": 97, "on_the_dopant_percent": 1.9}, "free_electrons": {"with_the_dopant": {"fermi_level_above_the_conduction_edge_eV": 0.281, "fermi_level_above_the_valence_edge_eV": 1.955, "optical_mass_in_electron_masses": 0.325, "unscreened_plasma_energy_eV": 1.38}, "undoped_in_a_uniform_background": {"gap_change_eV": -0.004, "fermi_level_above_the_conduction_edge_eV": 0.305, "optical_mass_in_electron_masses": 0.326, "unscreened_plasma_energy_eV": 1.38}, "undoped_with_rigid_bands": {"fermi_level_above_the_conduction_edge_eV": 0.305, "optical_mass_in_electron_masses": 0.326, "unscreened_plasma_energy_eV": 1.38, "states_at_the_fermi_level_per_eV_cm3": 2.3e+21}, "rigid_bands'_change_with_spin_orbit_coupling": {"fermi_level's_depth_eV": -0.001, "optical_mass_percent": 0}}, "band_at_the_fermi_surface": {"slope_over_the_undoped_band's": 1.0, "at_each_pair_of_k_points": [1.0, 1.0], "with_only_the_seven_nearest_put_down_to_the_array": 1.0, "with_the_array's_own_slowing": 1.0, "weight_kept_percent": 90, "on_the_dopant_percent": 1.4, "mostly_in_its_shell": "s", "on_the_replaced_atom_when_undoped_percent": 0.3}, "scattering_potential_for_electrons_eV_ang3": 100.0}, "TASK, a meta-GGA made for band gaps": {"k_mesh": "4×4×4, shifted off Γ", "spin": "It was run without spin.", "outcome": "Each dopant gives 1 free electron to the host's conduction band, or 4.5×10²⁰ cm⁻³.", "undoped_gap_eV": 1.99, "gap_change_eV": -0.06, "conduction_edge": {"shift_eV": -0.052, "weight_kept_percent": 99, "on_the_dopant_percent": 0.9, "split_between": [{"shift_eV": -0.158, "weight_percent": 33}, {"shift_eV": 0.001, "weight_percent": 67}]}, "valence_edge": {"shift_eV": 0.008, "weight_kept_percent": 97, "on_the_dopant_percent": 2.0}, "free_electrons": {"with_the_dopant": {"fermi_level_above_the_conduction_edge_eV": 0.297, "fermi_level_above_the_valence_edge_eV": 2.227, "optical_mass_in_electron_masses": 0.306, "unscreened_plasma_energy_eV": 1.42}, "undoped_in_a_uniform_background": {"gap_change_eV": -0.014, "fermi_level_above_the_conduction_edge_eV": 0.325, "optical_mass_in_electron_masses": 0.307, "unscreened_plasma_energy_eV": 1.42}, "undoped_with_rigid_bands": {"fermi_level_above_the_conduction_edge_eV": 0.324, "optical_mass_in_electron_masses": 0.307, "unscreened_plasma_energy_eV": 1.42, "states_at_the_fermi_level_per_eV_cm3": 2.2e+21}}, "band_at_the_fermi_surface": {"slope_over_the_undoped_band's": 1.0, "at_each_pair_of_k_points": [1.0, 1.01], "with_only_the_seven_nearest_put_down_to_the_array": 1.0, "with_the_array's_own_slowing": 1.0, "weight_kept_percent": 88, "on_the_dopant_percent": 1.4, "mostly_in_its_shell": "s", "on_the_replaced_atom_when_undoped_percent": 0.3}, "scattering_potential_for_electrons_eV_ang3": 120.0}, "LAK, a meta-GGA made for gaps and bonding": {"k_mesh": "4×4×4, shifted off Γ", "spin": "It was run without spin.", "outcome": "Each dopant gives 1 free electron to the host's conduction band, or 4.5×10²⁰ cm⁻³.", "undoped_gap_eV": 2.135, "gap_change_eV": -0.066, "conduction_edge": {"shift_eV": -0.058, "weight_kept_percent": 99, "on_the_dopant_percent": 0.9, "split_between": [{"shift_eV": -0.169, "weight_percent": 33}, {"shift_eV": -0.003, "weight_percent": 67}]}, "valence_edge": {"shift_eV": 0.009, "weight_kept_percent": 97, "on_the_dopant_percent": 1.9}, "free_electrons": {"with_the_dopant": {"fermi_level_above_the_conduction_edge_eV": 0.262, "fermi_level_above_the_valence_edge_eV": 2.33, "optical_mass_in_electron_masses": 0.334, "unscreened_plasma_energy_eV": 1.36}, "undoped_in_a_uniform_background": {"gap_change_eV": -0.015, "fermi_level_above_the_conduction_edge_eV": 0.296, "optical_mass_in_electron_masses": 0.335, "unscreened_plasma_energy_eV": 1.36}, "undoped_with_rigid_bands": {"fermi_level_above_the_conduction_edge_eV": 0.295, "optical_mass_in_electron_masses": 0.336, "unscreened_plasma_energy_eV": 1.36, "states_at_the_fermi_level_per_eV_cm3": 2.4e+21}}, "band_at_the_fermi_surface": {"slope_over_the_undoped_band's": 1.01, "at_each_pair_of_k_points": [1.0, 1.01], "with_only_the_seven_nearest_put_down_to_the_array": 1.0, "with_the_array's_own_slowing": 1.0, "weight_kept_percent": 85, "on_the_dopant_percent": 1.6, "mostly_in_its_shell": "s", "on_the_replaced_atom_when_undoped_percent": 0.2}, "scattering_potential_for_electrons_eV_ang3": 120.0}, "no_result": {"HSE06": "It wasn't run in this cell."}, "agreement": "The methods agree on the number of free carriers. At the undoped lattice the gap narrows in r²SCAN, TASK and LAK. Against the rigid bands', the optical mass changes by no more than 8% in r²SCAN, TASK and LAK."}, "run_times": ["PBEsol relaxation of a doped cell in VASP, 6 runs (64 atoms): 141 to 250 s each on 8 vCPUs (AMD EPYC).", "r²SCAN relaxation of a doped cell in VASP (64 atoms): 536 s on 16 vCPUs (AMD EPYC).", "r²SCAN relaxation of a doped cell in VASP, 2 runs (64 to 216 atoms): 2,481 to 2,797 s each on 32 vCPUs (AMD EPYC).", "r²SCAN bands of the doped cell in VASP (216 atoms): 1,625 s on 32 vCPUs (Intel Xeon).", "r²SCAN stress of the doped cell in VASP (216 atoms): 1,709 s on 32 vCPUs (AMD EPYC).", "r²SCAN stress of the undoped cell in VASP (216 atoms): 1,620 s on 32 vCPUs (AMD EPYC).", "r²SCAN bands of the undoped cell in VASP (216 atoms): 1,321 s on 32 vCPUs (AMD EPYC).", "r²SCAN bands of the undoped cell with carriers in a uniform background in VASP (216 atoms): 1,504 s on 32 vCPUs (AMD EPYC).", "TASK bands of the doped cell in VASP (216 atoms): 1,497 s on 32 vCPUs (AMD EPYC).", "TASK bands of the undoped cell in VASP (216 atoms): 814 s on 32 vCPUs (AMD EPYC).", "TASK bands of the undoped cell with carriers in a uniform background in VASP (216 atoms): 1,778 s on 32 vCPUs (AMD EPYC).", "LAK bands of the doped cell in VASP (216 atoms): 1,423 s on 32 vCPUs (AMD EPYC).", "LAK bands of the undoped cell in VASP (216 atoms): 1,505 s on 32 vCPUs (AMD EPYC).", "LAK bands of the undoped cell with carriers in a uniform background in VASP (216 atoms): 1,696 s on 32 vCPUs (Intel Xeon)."]}